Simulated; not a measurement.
{"formula": "TiNi", "space_group": "Cmcm", "property": "optical response and colour of a metal", "method": {"name": "r²SCAN", "program": "dft", "known_error": "In our tests on 21 metals, its reflectance near 633 nm missed the measured one by 4 percentage points in the median, but by 19 to 28 in copper, TiN and AuAl₂, and in an earlier test by 38 in VN."}, "notes": ["The spectrum is that of independent particles, without local fields or spin–orbit coupling. The free electrons' damping isn't calculated, but taken as 0.1 eV. The transitions between bands are smeared by 0.1 eV, and their lifetimes, which would smooth peaks and dips, are left out.", "A reflectance is a flat surface's at normal incidence, and the colour is that of its mirror reflection in daylight. They and ε are means over polarisations. The film is free-standing and has that mean ε, and the sunlight is AM1.5G. The sphere is far smaller than the wavelength, and a value for a range is a mean over photon energy. The dip is the lowest clear local minimum from 390 to 750 nm, and its place is only rough.", "The lowest plasmon is taken as the first energy at which ε₁ rises through zero with an ε₂ under 2, or under 5 if that zero is sharp. The strongest peak of energy loss can lie far higher. Over 8 eV ε₁ often grazes zero, so the plasmon can be many eV wide, and another zero could have counted. Its energy hasn't been tested against measurement."], "values": {"unscreened_plasma_energy_of_free_electrons_eV": 3.02, "least_unscreened_plasma_energy_over_polarisations_eV": 2.56, "polarisation_of_plasmon_and_onset": "along a", "lowest_plasmon_eV": 13.11, "interband_onset_eV": null, "reflectance_percent": {"450 nm": 53, "550 nm": 52, "633 nm": 54, "650 nm": 55}, "permittivity_at_633_nm": {"ε1": 2.3, "ε2": 22}, "dip_in_reflectance": {"wavelength_nm": 490, "reflectance_percent": 49}, "interband_ε2": {"0.5 eV": 60, "0.75 eV": 58, "1 eV": 49, "1.25 eV": 39, "1.5 eV": 26, "2 eV": 21, "3 eV": 25, "5 eV": 9.3}, "colour_CIELAB": {"L*": 77, "a*": 2, "b*": -1, "C*": 2}, "sunlight_absorbed_by_an_opaque_piece_percent": 42, "daylight_through_a_10_nm_film_percent": 21, "width_of_hyperbolic_range_eV": 0.0, "absorption_of_a_small_sphere_in_water_um2_per_um3": {"400 to 700 nm": 11, "700 to 1350 nm": 4.3}, "mean_interband_ε2_from_800_to_2500_nm": 46}, "structure": {"cell": {"a": 2.903, "b": 9.371, "c": 3.976}, "sites": [["Ti", "4c", 0, 0.1422, 0.25], ["Ni", "4c", 0, 0.4147, 0.25]], "relaxed_in": "r²SCAN", "starting_structure": "a measured one from the Crystallography Open Database"}, "ground_state": {"method": "r²SCAN", "program": "dft", "energy_above_hull_meV_per_atom": 0, "magnetic_order": "none"}, "notes_on_the_results": {"notes": ["The DFT code found the electrons' ground state again for the spectrum, with its own PAW datasets, at the structure that an earlier build had relaxed. The spectrum's ε₁ includes, at each photon energy, the part from the empty bands above those that are summed, and from the atoms' cores where their datasets allow that.", "The free electrons' plasma energy is 3.02 eV (3.4 along a, 2.6 along b and 3.0 along c). The plasmon is given for light polarised along a, where the crystal conducts best. That polarisation's ε₁ first rises through zero at 0.43 eV, but with an ε₂ of 83 that is too damped to count as a plasmon. The lowest zero that is sharp, or has little loss, is the plasmon at 13.11 eV.", "Up to 8 eV, the mean ε₂ of the transitions between bands has a local peak of 25 at 2.9 eV. For light polarised along a, the ε₂ of the transitions between bands is already over 1 at 0.3 eV, the lowest energy that is looked at, so no onset is given. A clear window, in which it stays under 1 just above the plasmon, is looked for only where the plasmon lies under 5 eV.", "At 633 nm, by axis, ε is −3.5 + 19i along a, 3.2 + 24i along b and 7.3 + 22i along c. Depending on the polarisation, it reflects 57% along a, 55% along b and 51% along c, a contrast of 6 points.", "The absorption of a small sphere of it in water has no strong, clear peak between 0.5 and 5 eV, but rises to 51 μm² per μm³ by 5 eV. The sphere's plasmon needs ε₁ near −3.5 and a small ε₂.", "From 1.06 eV to 2.10 eV, ε₁ is negative for one polarisation and positive for another, and that is the widest of several such stretches. But to count as hyperbolic it has to be larger in size than ε₂ in both, and no such range is 0.05 eV wide. Within that stretch it comes nearest at 1.50 eV, where ε is −11 + 30i along a, 8.4 + 24i along b and 0.66 + 24i along c.", "ε₁ only grazes zero at the plasmon of 13.11 eV, so a small change in ε₁ would remove that crossing. At energies just above the plasmon it stays under 0.01, and it turns negative again at 13.24 eV. Its widest positive stretch after that is from 15.17 eV to the spectrum's end, at 24.00 eV.", "The remaining notes are on the crystal's structure and ground state.", "The crystal's relaxation began in space group P2_1/m with 4 atoms in the primitive cell, and ended within 0.03 Å of the higher symmetry of space group Cmcm."]}, "run_times": {"this_property": ["r²SCAN single point with independent-particle optics (4 atoms, 1,050 k-points, 39 empty bands, k·p interpolation between 525 of the k-points): 56 s on 16 vCPUs (Intel Xeon)."]}}